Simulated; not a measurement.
{"series": "on α-cristobalite SiO₂(101) with 4.9 single silanols per nm²: first MCl₅ binds at O–H and loses Cl as HCl; and in this step BEt₃ swaps Et for the grafted group's Cl", "what_changes": "the central atom M", "about": "These values are gathered from the members' own records, and the series may have further members that aren't given here. A pair of members is compared in the methods that have both. The methods disagree on it if two put it in opposite orders, each by more than any stated margin, and it's otherwise too close to tell if one is within that margin. Signs are counted likewise. A percentage is null where the mean size is within the margin. Agreement between methods doesn't show that they're right.", "quantities": [{"quantity": "the barrier from the lowest earlier minimum on the surface to the saddle, in eV", "methods_and_checks": [{"for": ["Mo", "W"], "about": "Plane-wave PAW DFT on slabs in the DFT code, with no zero-point terms. A learned potential proposed the structures, r²SCAN+rVV10 converged them, and any other method is a single point on those. This sort of step hasn't been checked against measurements. Where 17 of our saddles' energies from the gas were set against experiments, mostly for small molecules on silicon and metals, r²SCAN+rVV10 was off by 0.38 eV on average (70% of their mean size), and too low in 16. On the same structures the error was 0.30 eV (55%) in rev-vdW-DF2, 0.28 eV (51%) in RPBE. RPBE has no dispersion term, so can put a state that dispersion binds, as it does a large adsorbed molecule, far too high. The methods' agreement is therefore also counted without it. A value “on a cluster” is a hybrid's on the slab, corrected to the named method on a cluster that is cut from it, and so isn't independent of that hybrid's."}, {"for": ["Ta"], "about": "Plane-wave PAW DFT on slabs in the DFT code, with no zero-point terms. A learned potential proposed the structures, r²SCAN+rVV10 converged them, and any other method is a single point on those. This sort of step hasn't been checked against measurements. Where 17 of our saddles' energies from the gas were set against experiments, mostly for small molecules on silicon and metals, r²SCAN+rVV10 was off by 0.38 eV on average (70% of their mean size), and too low in 16. On the same structures the error was 0.30 eV (55%) in rev-vdW-DF2, 0.28 eV (51%) in RPBE. RPBE has no dispersion term, so can put a state that dispersion binds, as it does a large adsorbed molecule, far too high. The methods' agreement is therefore also counted without it."}], "members": [{"member": "Mo", "r²SCAN+rVV10": 0.82, "HSE06-D3(BJ)": 0.87, "rev-vdW-DF2": 0.78, "RPBE": 1.29, "ωB97M-V on a cluster": 0.95}, {"member": "Ta", "note": "Its own record lists a doubt.", "r²SCAN+rVV10": 1.22, "HSE06-D3(BJ)": 1.13, "rev-vdW-DF2": 1.15, "RPBE": 1.01, "ωB97M-V": 1.24}, {"member": "W", "r²SCAN+rVV10": 1.02, "HSE06-D3(BJ)": 1.04, "rev-vdW-DF2": 0.97, "RPBE": 0.97, "ωB97M-V on a cluster": 1.12}], "agreement": {"margin": 0.03, "all methods but RPBE and ωB97M-V on a cluster": {"on_each_member's_sign": {"agree": 3, "disagree": 0}, "on_each_pair's_order": {"agree": 3, "disagree": 0}}, "all methods": {"on_each_member's_sign": {"agree": 3, "disagree": 0}, "on_each_pair's_order": {"agree": 1, "disagree": 2}}, "HSE06-D3(BJ) against r²SCAN+rVV10": {"on_each_member's_sign": {"agree": 3, "disagree": 0}, "on_each_pair's_order": {"agree": 3, "disagree": 0}, "mean_difference": -0.00667, "mean_absolute_difference_as_percent_of_the_mean_size": 5.2, "mean_absolute_difference_in_changes_between_members_as_percent_of_their_mean_size": 35.0}, "rev-vdW-DF2 against r²SCAN+rVV10": {"on_each_member's_sign": {"agree": 3, "disagree": 0}, "on_each_pair's_order": {"agree": 3, "disagree": 0}, "mean_difference": -0.0533, "mean_absolute_difference_as_percent_of_the_mean_size": 5.2, "mean_absolute_difference_in_changes_between_members_as_percent_of_their_mean_size": 7.5}, "RPBE against r²SCAN+rVV10": {"on_each_member's_sign": {"agree": 3, "disagree": 0}, "on_each_pair's_order": {"agree": 1, "disagree": 2}, "mean_difference": 0.07, "mean_absolute_difference_as_percent_of_the_mean_size": 23.9, "mean_absolute_difference_in_changes_between_members_as_percent_of_their_mean_size": 170.0}, "ωB97M-V on a cluster against r²SCAN+rVV10": {"on_each_member's_sign": {"agree": 2, "disagree": 0}, "on_each_pair's_order": {"agree": 1, "disagree": 0}, "mean_difference": 0.115, "mean_absolute_difference_as_percent_of_the_mean_size": 12.5, "mean_absolute_difference_in_changes_between_members_as_percent_of_their_mean_size": 15.0}}}, {"quantity": "the largest rise on the whole way from the reactants to the products, any desorption included, in eV", "methods_and_checks": [{"for": ["Mo", "W"], "about": "Plane-wave PAW DFT on slabs in the DFT code, with no zero-point terms. A learned potential proposed the structures, r²SCAN+rVV10 converged them, and any other method is a single point on those. This sort of step hasn't been checked against measurements. Where 17 of our saddles' energies from the gas were set against experiments, mostly for small molecules on silicon and metals, r²SCAN+rVV10 was off by 0.38 eV on average (70% of their mean size), and too low in 16. On the same structures the error was 0.30 eV (55%) in rev-vdW-DF2, 0.28 eV (51%) in RPBE. RPBE has no dispersion term, so can put a state that dispersion binds, as it does a large adsorbed molecule, far too high. The methods' agreement is therefore also counted without it. A value “on a cluster” is a hybrid's on the slab, corrected to the named method on a cluster that is cut from it, and so isn't independent of that hybrid's."}, {"for": ["Ta"], "about": "Plane-wave PAW DFT on slabs in the DFT code, with no zero-point terms. A learned potential proposed the structures, r²SCAN+rVV10 converged them, and any other method is a single point on those. This sort of step hasn't been checked against measurements. Where 17 of our saddles' energies from the gas were set against experiments, mostly for small molecules on silicon and metals, r²SCAN+rVV10 was off by 0.38 eV on average (70% of their mean size), and too low in 16. On the same structures the error was 0.30 eV (55%) in rev-vdW-DF2, 0.28 eV (51%) in RPBE. RPBE has no dispersion term, so can put a state that dispersion binds, as it does a large adsorbed molecule, far too high. The methods' agreement is therefore also counted without it."}], "members": [{"member": "Mo", "r²SCAN+rVV10": 0.82, "HSE06-D3(BJ)": 0.87, "rev-vdW-DF2": 0.78, "RPBE": 1.57, "ωB97M-V on a cluster": 0.95}, {"member": "Ta", "note": "Its own record lists a doubt.", "r²SCAN+rVV10": 1.22, "HSE06-D3(BJ)": 1.13, "rev-vdW-DF2": 1.15, "RPBE": 1.48, "ωB97M-V": 1.24}, {"member": "W", "r²SCAN+rVV10": 1.02, "HSE06-D3(BJ)": 1.04, "rev-vdW-DF2": 0.97, "RPBE": 1.33, "ωB97M-V on a cluster": 1.12}], "agreement": {"margin": 0.03, "all methods but RPBE and ωB97M-V on a cluster": {"on_each_member's_sign": {"agree": 3, "disagree": 0}, "on_each_pair's_order": {"agree": 3, "disagree": 0}}, "all methods": {"on_each_member's_sign": {"agree": 3, "disagree": 0}, "on_each_pair's_order": {"agree": 1, "disagree": 2}}, "HSE06-D3(BJ) against r²SCAN+rVV10": {"on_each_member's_sign": {"agree": 3, "disagree": 0}, "on_each_pair's_order": {"agree": 3, "disagree": 0}, "mean_difference": -0.00667, "mean_absolute_difference_as_percent_of_the_mean_size": 5.2, "mean_absolute_difference_in_changes_between_members_as_percent_of_their_mean_size": 35.0}, "rev-vdW-DF2 against r²SCAN+rVV10": {"on_each_member's_sign": {"agree": 3, "disagree": 0}, "on_each_pair's_order": {"agree": 3, "disagree": 0}, "mean_difference": -0.0533, "mean_absolute_difference_as_percent_of_the_mean_size": 5.2, "mean_absolute_difference_in_changes_between_members_as_percent_of_their_mean_size": 7.5}, "RPBE against r²SCAN+rVV10": {"on_each_member's_sign": {"agree": 3, "disagree": 0}, "on_each_pair's_order": {"agree": 1, "disagree": 2}, "mean_difference": 0.44, "mean_absolute_difference_as_percent_of_the_mean_size": 43.1, "mean_absolute_difference_in_changes_between_members_as_percent_of_their_mean_size": 122.5}, "ωB97M-V on a cluster against r²SCAN+rVV10": {"on_each_member's_sign": {"agree": 2, "disagree": 0}, "on_each_pair's_order": {"agree": 1, "disagree": 0}, "mean_difference": 0.115, "mean_absolute_difference_as_percent_of_the_mean_size": 12.5, "mean_absolute_difference_in_changes_between_members_as_percent_of_their_mean_size": 15.0}}}, {"quantity": "the saddle's energy from the gas, in eV", "methods_and_checks": [{"for": ["Mo", "W"], "about": "Plane-wave PAW DFT on slabs in the DFT code, with no zero-point terms. A learned potential proposed the structures, r²SCAN+rVV10 converged them, and any other method is a single point on those. This sort of step hasn't been checked against measurements. Where 17 of our saddles' energies from the gas were set against experiments, mostly for small molecules on silicon and metals, r²SCAN+rVV10 was off by 0.38 eV on average (70% of their mean size), and too low in 16. On the same structures the error was 0.30 eV (55%) in rev-vdW-DF2, 0.28 eV (51%) in RPBE. RPBE has no dispersion term, so can put a state that dispersion binds, as it does a large adsorbed molecule, far too high. The methods' agreement is therefore also counted without it. A value “on a cluster” is a hybrid's on the slab, corrected to the named method on a cluster that is cut from it, and so isn't independent of that hybrid's."}, {"for": ["Ta"], "about": "Plane-wave PAW DFT on slabs in the DFT code, with no zero-point terms. A learned potential proposed the structures, r²SCAN+rVV10 converged them, and any other method is a single point on those. This sort of step hasn't been checked against measurements. Where 17 of our saddles' energies from the gas were set against experiments, mostly for small molecules on silicon and metals, r²SCAN+rVV10 was off by 0.38 eV on average (70% of their mean size), and too low in 16. On the same structures the error was 0.30 eV (55%) in rev-vdW-DF2, 0.28 eV (51%) in RPBE. RPBE has no dispersion term, so can put a state that dispersion binds, as it does a large adsorbed molecule, far too high. The methods' agreement is therefore also counted without it."}], "members": [{"member": "Mo", "r²SCAN+rVV10": 0.19, "HSE06-D3(BJ)": 0.36, "rev-vdW-DF2": 0.28, "RPBE": 1.57, "ωB97M-V on a cluster": 0.36}, {"member": "Ta", "note": "Its own record lists a doubt.", "r²SCAN+rVV10": 0.62, "HSE06-D3(BJ)": 0.51, "rev-vdW-DF2": 0.65, "RPBE": 1.48, "ωB97M-V": 0.59}, {"member": "W", "r²SCAN+rVV10": 0.41, "HSE06-D3(BJ)": 0.38, "rev-vdW-DF2": 0.43, "RPBE": 1.33, "ωB97M-V on a cluster": 0.46}], "agreement": {"margin": 0.03, "all methods but RPBE and ωB97M-V on a cluster": {"on_each_member's_sign": {"agree": 3, "disagree": 0}, "on_each_pair's_order": {"agree": 2, "disagree": 0, "too_close_to_tell": 1}}, "all methods": {"on_each_member's_sign": {"agree": 3, "disagree": 0}, "on_each_pair's_order": {"agree": 1, "disagree": 2}}, "HSE06-D3(BJ) against r²SCAN+rVV10": {"on_each_member's_sign": {"agree": 3, "disagree": 0}, "on_each_pair's_order": {"agree": 2, "disagree": 0, "too_close_to_tell": 1}, "mean_difference": 0.01, "mean_absolute_difference_as_percent_of_the_mean_size": 25.4, "mean_absolute_difference_in_changes_between_members_as_percent_of_their_mean_size": 65.1}, "rev-vdW-DF2 against r²SCAN+rVV10": {"on_each_member's_sign": {"agree": 3, "disagree": 0}, "on_each_pair's_order": {"agree": 3, "disagree": 0}, "mean_difference": 0.0467, "mean_absolute_difference_as_percent_of_the_mean_size": 11.5, "mean_absolute_difference_in_changes_between_members_as_percent_of_their_mean_size": 16.3}, "RPBE against r²SCAN+rVV10": {"on_each_member's_sign": {"agree": 3, "disagree": 0}, "on_each_pair's_order": {"agree": 1, "disagree": 2}, "mean_difference": 1.05, "mean_absolute_difference_as_percent_of_the_mean_size": 259.0, "mean_absolute_difference_in_changes_between_members_as_percent_of_their_mean_size": 120.9}, "ωB97M-V on a cluster against r²SCAN+rVV10": {"on_each_member's_sign": {"agree": 2, "disagree": 0}, "on_each_pair's_order": {"agree": 1, "disagree": 0}, "mean_difference": 0.11, "mean_absolute_difference_as_percent_of_the_mean_size": 36.7, "mean_absolute_difference_in_changes_between_members_as_percent_of_their_mean_size": 54.5}}}, {"quantity": "the adsorption energy, in eV", "methods_and_checks": [{"for": ["Mo", "W"], "about": "Plane-wave PAW DFT on slabs in the DFT code, with no zero-point terms. A learned potential proposed the structures, r²SCAN+rVV10 converged them, and any other method is a single point on those. This sort of step hasn't been checked against measurements. Where 17 of our saddles' energies from the gas were set against experiments, mostly for small molecules on silicon and metals, r²SCAN+rVV10 was off by 0.38 eV on average (70% of their mean size), and too low in 16. On the same structures the error was 0.30 eV (55%) in rev-vdW-DF2, 0.28 eV (51%) in RPBE. RPBE has no dispersion term, so can put a state that dispersion binds, as it does a large adsorbed molecule, far too high. The methods' agreement is therefore also counted without it. A value “on a cluster” is a hybrid's on the slab, corrected to the named method on a cluster that is cut from it, and so isn't independent of that hybrid's."}, {"for": ["Ta"], "about": "Plane-wave PAW DFT on slabs in the DFT code, with no zero-point terms. A learned potential proposed the structures, r²SCAN+rVV10 converged them, and any other method is a single point on those. This sort of step hasn't been checked against measurements. Where 17 of our saddles' energies from the gas were set against experiments, mostly for small molecules on silicon and metals, r²SCAN+rVV10 was off by 0.38 eV on average (70% of their mean size), and too low in 16. On the same structures the error was 0.30 eV (55%) in rev-vdW-DF2, 0.28 eV (51%) in RPBE. RPBE has no dispersion term, so can put a state that dispersion binds, as it does a large adsorbed molecule, far too high. The methods' agreement is therefore also counted without it."}], "members": [{"member": "Mo", "r²SCAN+rVV10": -0.62, "HSE06-D3(BJ)": -0.51, "rev-vdW-DF2": -0.5, "RPBE": 0.79, "ωB97M-V on a cluster": -0.59}, {"member": "Ta", "note": "Its own record lists a doubt.", "r²SCAN+rVV10": -0.6, "HSE06-D3(BJ)": -0.61, "rev-vdW-DF2": -0.5, "RPBE": 0.46, "ωB97M-V": -0.65}, {"member": "W", "r²SCAN+rVV10": -0.61, "HSE06-D3(BJ)": -0.66, "rev-vdW-DF2": -0.54, "RPBE": 0.37, "ωB97M-V on a cluster": -0.66}], "agreement": {"margin": 0.03, "all methods but RPBE and ωB97M-V on a cluster": {"on_each_member's_sign": {"agree": 3, "disagree": 0}, "on_each_pair's_order": {"agree": 0, "disagree": 0, "too_close_to_tell": 3}}, "all methods": {"on_each_member's_sign": {"agree": 0, "disagree": 3}, "on_each_pair's_order": {"agree": 0, "disagree": 0, "too_close_to_tell": 3}}, "HSE06-D3(BJ) against r²SCAN+rVV10": {"on_each_member's_sign": {"agree": 3, "disagree": 0}, "on_each_pair's_order": {"agree": 0, "disagree": 0, "too_close_to_tell": 3}, "mean_difference": 0.0167, "mean_absolute_difference_as_percent_of_the_mean_size": 9.3, "mean_absolute_difference_in_changes_between_members_as_percent_of_their_mean_size": null}, "rev-vdW-DF2 against r²SCAN+rVV10": {"on_each_member's_sign": {"agree": 3, "disagree": 0}, "on_each_pair's_order": {"agree": 0, "disagree": 0, "too_close_to_tell": 3}, "mean_difference": 0.0967, "mean_absolute_difference_as_percent_of_the_mean_size": 15.8, "mean_absolute_difference_in_changes_between_members_as_percent_of_their_mean_size": null}, "RPBE against r²SCAN+rVV10": {"on_each_member's_sign": {"agree": 0, "disagree": 3}, "on_each_pair's_order": {"agree": 0, "disagree": 0, "too_close_to_tell": 3}, "mean_difference": 1.15, "mean_absolute_difference_as_percent_of_the_mean_size": 188.5, "mean_absolute_difference_in_changes_between_members_as_percent_of_their_mean_size": null}, "ωB97M-V on a cluster against r²SCAN+rVV10": {"on_each_member's_sign": {"agree": 2, "disagree": 0}, "on_each_pair's_order": {"agree": 0, "disagree": 0, "too_close_to_tell": 1}, "mean_difference": -0.01, "mean_absolute_difference_as_percent_of_the_mean_size": 6.5, "mean_absolute_difference_in_changes_between_members_as_percent_of_their_mean_size": null}}}, {"quantity": "the reaction energy, in eV", "methods_and_checks": [{"for": ["Mo", "W"], "about": "Plane-wave PAW DFT on slabs in the DFT code, with no zero-point terms. A learned potential proposed the structures, r²SCAN+rVV10 converged them, and any other method is a single point on those. This sort of step hasn't been checked against measurements. Where 17 of our saddles' energies from the gas were set against experiments, mostly for small molecules on silicon and metals, r²SCAN+rVV10 was off by 0.38 eV on average (70% of their mean size), and too low in 16. On the same structures the error was 0.30 eV (55%) in rev-vdW-DF2, 0.28 eV (51%) in RPBE. RPBE has no dispersion term, so can put a state that dispersion binds, as it does a large adsorbed molecule, far too high. The methods' agreement is therefore also counted without it. A value “on a cluster” is a hybrid's on the slab, corrected to the named method on a cluster that is cut from it, and so isn't independent of that hybrid's."}, {"for": ["Ta"], "about": "Plane-wave PAW DFT on slabs in the DFT code, with no zero-point terms. A learned potential proposed the structures, r²SCAN+rVV10 converged them, and any other method is a single point on those. This sort of step hasn't been checked against measurements. Where 17 of our saddles' energies from the gas were set against experiments, mostly for small molecules on silicon and metals, r²SCAN+rVV10 was off by 0.38 eV on average (70% of their mean size), and too low in 16. On the same structures the error was 0.30 eV (55%) in rev-vdW-DF2, 0.28 eV (51%) in RPBE. RPBE has no dispersion term, so can put a state that dispersion binds, as it does a large adsorbed molecule, far too high. The methods' agreement is therefore also counted without it."}], "members": [{"member": "Mo", "r²SCAN+rVV10": -0.18, "HSE06-D3(BJ)": -0.22, "rev-vdW-DF2": -0.05, "RPBE": 0.11, "ωB97M-V on a cluster": -0.3}, {"member": "Ta", "note": "Its own record lists a doubt. In RPBE another of its products lies lower.", "r²SCAN+rVV10": 0.37, "HSE06-D3(BJ)": 0.3, "rev-vdW-DF2": 0.4, "RPBE": 0.33, "ωB97M-V": 0.29}, {"member": "W", "note": "In RPBE another of its products lies lower.", "r²SCAN+rVV10": -0.02, "HSE06-D3(BJ)": -0.09, "rev-vdW-DF2": 0.03, "RPBE": -0.05}], "agreement": {"margin": 0.03, "all methods but RPBE and ωB97M-V on a cluster": {"on_each_member's_sign": {"agree": 2, "disagree": 0, "too_close_to_tell": 1}, "on_each_pair's_order": {"agree": 3, "disagree": 0}}, "all methods": {"on_each_member's_sign": {"agree": 1, "disagree": 1, "too_close_to_tell": 1}, "on_each_pair's_order": {"agree": 2, "disagree": 1}}, "HSE06-D3(BJ) against r²SCAN+rVV10": {"on_each_member's_sign": {"agree": 2, "disagree": 0, "too_close_to_tell": 1}, "on_each_pair's_order": {"agree": 3, "disagree": 0}, "mean_difference": -0.06, "mean_absolute_difference_as_percent_of_the_mean_size": 31.6, "mean_absolute_difference_in_changes_between_members_as_percent_of_their_mean_size": 5.5}, "rev-vdW-DF2 against r²SCAN+rVV10": {"on_each_member's_sign": {"agree": 2, "disagree": 0, "too_close_to_tell": 1}, "on_each_pair's_order": {"agree": 3, "disagree": 0}, "mean_difference": 0.07, "mean_absolute_difference_as_percent_of_the_mean_size": 36.8, "mean_absolute_difference_in_changes_between_members_as_percent_of_their_mean_size": 18.2}, "RPBE against r²SCAN+rVV10": {"on_each_member's_sign": {"agree": 1, "disagree": 1, "too_close_to_tell": 1}, "on_each_pair's_order": {"agree": 2, "disagree": 1}, "mean_difference": 0.0733, "mean_absolute_difference_as_percent_of_the_mean_size": 63.2, "mean_absolute_difference_in_changes_between_members_as_percent_of_their_mean_size": 60.0}}}]}